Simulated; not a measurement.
{"formula": "Y3Mg2RuIr2Zn", "space_group": "Amm2", "property": "plasma frequency and Fermi velocity", "method": {"name": "r²SCAN", "program": "The DFT code and BoltzTraP2 26.3.1", "known_error": "In our tests on 28 metals, its plasma frequencies missed the measured ones by 13% in the median and were mostly too high, most of all in the magnets Fe and FeSn, at 1.7 and 2.6 times the measured."}, "notes": ["BoltzTraP2 interpolated the bands from 198 irreducible k-points. The sums over the Fermi surface are at 300 K, without spin–orbit coupling. The plasma frequency is Drude's, unscreened. All electrons are taken to have one mean free path λ, which isn't calculated. Correlations that make electrons heavier are left out."], "structure": {"cell": {"a": 4.01, "b": 12.437, "c": 7.157}, "sites": [["Y", "2a", 0, 0, 0], ["Y", "4d", 0, 0.2017, 0.3691], ["Mg", "4e", 0.5, 0.1211, 0.6977], ["Ru", "2a", 0, 0, 0.5606], ["Ir", "4e", 0.5, 0.1657, 0.0756], ["Zn", "2b", 0.5, 0, 0.3336]], "relaxed_in": "r²SCAN", "starting_structure": "a calculated one from the Open Quantum Materials Database"}, "values": {"plasma_frequency_eV": 2.87, "rms_fermi_velocity_1e5_m_per_s": 4.69, "resistivity_times_mean_free_path_1e-16_ohm_m2": 31.1, "lowest_plasma_frequency_eV": 2.68, "highest_plasma_frequency_eV": 3.23, "resistivity_times_mean_free_path_along_best_axis_1e-16_ohm_m2": 26.8, "resistivity_times_mean_free_path_along_worst_axis_1e-16_ohm_m2": 35.5}, "ground_state": {"method": "r²SCAN", "program": "dft", "energy_above_hull_meV_per_atom": 39, "magnetic_order": "none"}, "notes_on_the_results": {"notes": ["The plasma frequency is 3.23 eV along b, 2.69 along a and 2.68 along c, with a root mean square of 2.87. On their own k-mesh, these sums have 0.28 states per eV and atom at the Fermi level.", "The resistivity times λ is 26.8 × 10⁻¹⁶ Ω m² along b, 32.3 along a and 35.5 along c, with a harmonic mean of 31.1."]}, "run_times": {"this_property": ["r²SCAN single point with band energies (9 atoms, 240 k-points, bands at 80 k-points): 26 s on 4 vCPUs (AMD EPYC).", "r²SCAN single point with band energies, 2 runs (9 atoms, 240 k-points): 12 s (bands at 198 k-points) and 27 s (bands at 320 k-points) on 16 vCPUs (AMD EPYC).", "BoltzTraP2, band interpolation and Boltzmann transport, 2 runs (9 atoms): 5 s (6 bands, 80 irreducible k-points) and 5 s (7 bands, 198 irreducible k-points) on 4 vCPUs (AMD EPYC).", "Together these used 13 vCPU-minutes."]}}